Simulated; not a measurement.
{"formula": "MgPuF6", "space_group": "Fm-3m", "property": "refractive index and optical absorption", "method": {"name": "r²SCAN by independent particles, moved to HSE06's gap, without excitons, local fields, phonons or spin–orbit coupling", "program": "dft", "known_error": "We have no test on magnets, and in our tests on 54 other crystals with direct gaps over 1.2 eV, it missed the refractive index measured below the gap by 3% on average."}, "notes": ["Spin–orbit coupling, which is left out, splits a partly filled f shell, and may change the gap and this spectrum markedly.", "The onsets share the error of HSE06's gap. We have no test on such magnets, and in our tests on four magnetic dioxides of actinides HSE06 missed the measured gap by 0.3 eV on average.", "The remaining notes are on the crystal's structure and ground state.", "A partly filled 5f shell has several states in r²SCAN, and a calculation can end in one that is up to 0.1 eV per atom above the lowest, with another gap and another ranking of the magnetic orders.", "r²SCAN puts the filled 5f levels of plutonium too high and the empty ones too low, so the real gap may be much wider than r²SCAN's, as it was by 1.5 to 2 eV in our tests of three dioxides.", "With spin–orbit coupling a gap in r²SCAN is usually too narrow, so it needn't be nearer the real one than the gap without.", "r²SCAN can choose the wrong magnetic order, or give one to a crystal that really has none."], "caution": "Some of these results are doubtful; see the notes after them.", "structure": {"cell": {"a": 8.281}, "sites": [["Mg", "4a", 0, 0, 0], ["Pu", "4b", 0.5, 0.5, 0.5], ["F", "24e", 0.2393, 0, 0]], "relaxed_in": "r²SCAN", "starting_structure": "a calculated one from the Open Quantum Materials Database"}, "values": {"refractive_index_at_long_wavelengths": 1.42, "electronic_permittivity": 2.01, "refractive_index_at_589_nm": 1.43, "abbe_number": 65, "onset_of_direct_absorption_at_1_per_μm_eV": 3.87, "onset_above_band_gap_eV": 0.01, "onset_of_direct_absorption_at_10_per_μm_eV": 7.73, "direct_absorption_at_589_nm_per_μm": 0, "efficiency_of_an_ideal_solar_cell_0.5_μm_thick_by_direct_absorption_percent": 0.1}, "ground_state": {"method": "r²SCAN", "program": "dft", "energy_above_hull_meV_per_atom": 58, "magnetic_order": "ferromagnetic", "kind_of_order_is_decided_in_this_method": false}, "notes_on_the_results": {"notes": ["Every transition is moved up by 2.34 eV, which makes the least direct gap 3.87 eV, as in HSE06. That is also its band gap, to within 0.02 eV.", "The transition across r²SCAN's least direct gap, at Γ, is forbidden or nearly so: its Kane energy 2|p|²/m is under 0.01 eV. No transition at that point up to 3.0 eV higher has a mean Kane energy of 1 eV.", "The polarisations' onsets lie close together: their spread, from where one reaches 1 per μm to where all do, is 0.01 eV.", "Up to 11 eV, the mean ε₂, smoothed by 0.1 eV, has a peak of 2.0 at 9.6 eV.", "The shift exceeds the gap that it corrects, so the strength of the absorption near the edge is uncertain. Where that absorption is strong, the index is uncertain too, even at long wavelengths. In a magnet one shift for all transitions is crude, and those within an ion's own shell, which colour many such crystals, are missing. Its magnetic order, with its orbitals, has less symmetry than the given structure, and so adds to any difference between polarisations. Domains, or warmth, would average that part out. With Pu, spin–orbit coupling could lower the edge by anything from almost nothing to about 1.2 eV, and no value from this spectrum is corrected for that. If p, d or f levels of Pu form a band edge, spin–orbit coupling mixes them, which can brighten a weak or forbidden transition, though not one that parity forbids. r²SCAN misplaces the f levels of Pu, so the transitions from or to them are unreliable.", "The order of its spins splits polarisations that the given structure makes alike, so the spread of the onsets is unsure, and the birefringence may owe something to that order.", "The remaining notes are on the crystal's structure and ground state.", "The ground state's moments on plutonium are the spins alone, without the orbital moments that spin–orbit coupling brings. The real moments on plutonium, and their order, may be quite different, or they may vanish.", "The magnetic order is undecided, since the lowest states are too close to rank with confidence.", "The gap depends on the order: in r²SCAN and on the same k-points, another state, with opposed spins and no net moment, has a gap that is 0.09 eV wider.", "A distortion to a lower symmetry strains the crystal by up to 2.5% and shifts atoms by up to 0.03 Å, which is averaged out in the structure that is given."]}, "run_times": {"this_property": ["HSE06 single point with band energies, 2 runs (8 atoms, 4×4×4 k-mesh, bands at 1 k-point, spin-polarised): 81 to 95 s each on 16 vCPUs (Intel Xeon).", "PBEsol+U single point, 2 runs (8 atoms, 16 k-points, spin-polarised): 5 to 6 s each on 4 vCPUs (Intel Xeon).", "PBEsol+U search for the lowest filling of the orbitals (8 atoms, 16 k-points, spin-polarised, light settings): 19 s on 4 vCPUs (Intel Xeon).", "r²SCAN single point with independent-particle optics, 2 runs (8 atoms, 320 k-points, spin-polarised): 66 s (1 k-point for the optics, 25 empty bands) and 6.3 min (41 empty bands, k·p interpolation between the k-points) on 4 vCPUs (Intel Xeon).", "Together these used 79 vCPU-minutes."]}}